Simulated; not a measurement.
{"material": "amorphous SiO₂/largely crystalline HfO₂ with an oxide layer of V", "family": "dipole layers between amorphous silica and largely crystalline hafnia", "design": {"dopant": "V", "codopant": null, "share": 50}, "added_cations_1e14_per_cm2": {"V": 7.26}, "method": "Learned potentials made this structure. NEP89 quenched the two films, and PET-MAD relaxed them, and then, with every mass set to 25 u, melted the middle of the stack at 5000 K, held it at 3200 K for 4.5 ps, cooled it to 1400 K in 9 ps and then to 100 K, and relaxed it. r²SCAN at 500 eV (PAW, Γ point, dipole correction) then relaxed it for up to 12 steps, towards 0.12 eV/Å. Atoms tagged 0 stayed where the potentials put them, and those tagged 2 moved as one body. The undoped stacks' and crystalline oxides' values were calculated beforehand in the DFT code, with the same PAW files. A threshold shift is the vacuum step of a blank, which is the same stack with a layer of HfO₂, less this stack's.", "check_against_measurements": "This method missed its check: for six elements, differences between mean shifts were 0.32 V off, where 0.25 was allowed and predicting no change gives 0.44. That supports a large change's direction, and not its size. The other quantities are unchecked. No measured shift was compared for V.", "limits": "There is no silicon channel, gate metal or fixed charge, and the layer was put at the interface by hand. The potentials have no explicit long-range electrostatics. PET-MAD's energies favour large dipoles more than r²SCAN's do, so it probably exaggerates differences between layers. The slab's free faces can set its gap. The melt's height is fixed by an assumed volume for each oxide, which the added thickness mostly repeats.", "note": "This is one small glass. Its step scatters from glass to glass by 0.6 to 1.2 V, depending on the layer, so only the mean of many is a prediction. A state's shares are as the DFT code divides it among the atoms, and another division would give other shares.", "zero_of_the_shifts": "The blank only adds HfO₂ to HfO₂, which should shift nothing, yet its vacuum step lies 0.26 ± 0.05 V from that of the stack with no layer, for an unknown cause. So the zero of these shifts is unsure by about that much, and those from the blank were mostly more negative than the measured ones.", "threshold_shift_of_all_cells_V": {"mean": -0.254, "standard_error": 0.067, "cells": 125, "mean_from_the_stack_with_no_layer": 0.003}, "r2SCAN": {"vacuum_step_hafnia_less_silica_eV": -1.245, "slab_gap_eV": 2.313, "highest_filled_state_shares": {"O": 0.95, "Si": 0.0, "Hf": 0.04, "V": 0.0}, "lowest_empty_state_shares": {"O": 0.25, "Si": 0.0, "Hf": 0.04, "V": 0.71}, "threshold_shift_V": -0.363, "largest_force_left_eV_per_angstrom": 0.088, "dopants": {"V": {"effective_coordination_number": 3.89, "oxygen_bond_angstrom": 1.719, "share_of_its_oxygens_on_Si": 0.14, "share_of_its_oxygens_on_Hf": 0.54}}, "Si_O_Si_bridges": 46, "oxygens_on_one_Si": 4, "O_O_bonds": 0}, "structure_from_the_learned_potentials": {"cell_angstrom": [10.5, 10.5, 30.0], "elements": "O O O Si O Si O Si O O O Si Si O Si O Si O O Si O O O Si Si O O O Si Si O Si O Si O Si O Si O Si O O Si O Si O O O O Si O O O O O O O O O O Si O Si O Si O O O O O Si O Hf Hf O Hf O O O O O O Hf O Hf Hf O Hf O Hf O O O O O Hf Hf Hf O O Hf O Hf O O O O Hf Hf O O O Hf O O O Hf O O Hf O O O Hf O O O O O O Hf O Hf O O O Hf O O Hf O O Hf O O O O O V O V O O V O O O O O O O V O V V V O O V O O O", "tags": "1110100110100011111010010000001110010101011001001011010100111100100011102221121221221211112211121112121211212121221211222122212121112122121212211111111111111111111111111111", "positions_angstrom": [[2.412, 5.716, 9.881], [4.413, 2.599, 11.444], [4.894, 0.503, 10.02], [3.048, 6.274, 8.512], [5.651, 5.731, 9.82], [3.704, 4.766, 6.047], [3.866, 1.414, 7.557], [5.432, 1.351, 11.36], [0.509, 9.109, 12.191], [5.513, 8.206, 5.432], [6.315, 4.362, 12.06], [8.765, 9.824, 6.365], [5.03, 0.634, 8.374], [2.208, 0.648, 5.608], [2.026, 8.948, 11.6], [6.988, 1.896, 11.509], [5.624, 7.174, 9.042], [8.198, 8.962, 11.651], [8.631, 1.382, 9.757], [8.962, 6.721, 6.556], [5.349, 0.429, 12.688], [8.94, 5.704, 7.835], [10.147, 10.12, 5.52], [2.151, 5.872, 11.464], [7.987, 1.631, 8.351], [7.657, 6.452, 5.585], [0.04, 3.918, 8.993], [5.44, 9.821, 7.482], [5.764, 9.775, 5.875], [8.961, 4.293, 8.632], [3.193, 9.678, 12.421], [6.901, 8.07, 11.448], [0.786, 1.356, 9.382], [3.611, 1.467, 5.957], [2.461, 5.691, 5.444], [4.669, 9.514, 13.056], [8.666, 0.412, 7.554], [8.601, 1.763, 11.301], [1.766, 6.825, 7.69], [0.848, 10.238, 9.187], [6.324, 6.992, 7.629], [7.969, 4.444, 9.92], [3.034, 3.252, 11.96], [6.371, 1.542, 8.424], [6.106, 6.777, 6.024], [9.318, 0.586, 12.136], [8.414, 3.063, 7.702], [5.112, 5.533, 5.621], [2.042, 9.56, 10.085], [1.471, 6.856, 6.081], [6.318, 8.306, 9.942], [10.002, 9.613, 9.873], [4.819, 0.511, 5.28], [3.177, 4.856, 12.212], [8.879, 8.308, 6.961], [2.356, 2.309, 16.26], [3.632, 4.993, 7.667], [3.628, 3.132, 5.634], [0.646, 5.57, 12.052], [9.806, 2.881, 11.292], [9.64, 9.638, 11.47], [5.681, 8.372, 12.474], [1.202, 9.896, 6.027], [1.726, 8.403, 5.547], [6.841, 5.216, 10.799], [1.096, 9.805, 7.631], [4.09, 7.516, 8.71], [7.354, 10.024, 5.548], [6.286, 5.559, 14.521], [1.885, 3.125, 10.829], [0.485, 2.793, 10.122], [10.402, 6.494, 5.814], [4.135, 9.402, 24.286], [9.392, 9.397, 24.298], [5.282, 0.649, 24.72], [2.944, 9.448, 20.551], [1.768, 4.027, 20.978], [0.356, 2.397, 22.901], [9.82, 5.61, 19.695], [5.608, 5.901, 22.901], [5.278, 4.152, 24.715], [1.762, 7.6, 21.066], [4.131, 5.899, 24.285], [8.138, 2.398, 22.715], [7.994, 9.426, 17.239], [1.473, 0.649, 23.183], [7.009, 5.917, 19.006], [0.384, 7.521, 19.522], [10.145, 1.19, 17.54], [8.131, 6.073, 20.655], [0.359, 9.399, 22.903], [8.133, 5.901, 22.714], [1.651, 0.714, 21.098], [9.372, 7.8, 20.79], [7.304, 0.676, 16.627], [1.468, 7.648, 23.18], [5.81, 4.132, 19.31], [3.127, 2.455, 20.589], [6.878, 7.654, 21.099], [2.842, 0.654, 24.659], [0.256, 0.629, 19.418], [0.035, 7.644, 24.713], [3.288, 5.966, 20.459], [5.278, 7.65, 24.717], [4.244, 7.657, 16.923], [6.962, 0.691, 21.151], [8.096, 0.65, 24.677], [3.442, 1.447, 17.714], [4.132, 2.399, 24.288], [1.738, 2.209, 18.992], [2.881, 5.896, 22.696], [1.919, 0.209, 14.681], [1.469, 4.147, 23.181], [2.887, 9.41, 22.698], [4.147, 7.915, 20.016], [5.613, 9.402, 22.906], [5.714, 7.448, 18.459], [7.206, 4.147, 21.023], [2.838, 4.15, 24.654], [9.39, 2.395, 24.298], [0.353, 5.896, 22.898], [1.784, 5.884, 19.148], [8.093, 7.65, 24.671], [6.723, 4.15, 23.197], [0.035, 4.146, 24.716], [4.37, 4.167, 20.896], [2.885, 2.397, 22.697], [0.133, 6.064, 15.001], [2.839, 7.651, 24.649], [9.331, 9.42, 18.816], [7.986, 9.41, 20.547], [9.71, 2.825, 20.069], [9.387, 5.895, 24.297], [6.913, 7.863, 16.904], [8.092, 4.148, 24.671], [8.142, 9.407, 22.715], [0.604, 4.152, 19.244], [0.039, 0.646, 24.718], [1.38, 9.391, 19.241], [6.727, 0.65, 23.2], [7.231, 2.355, 19.346], [5.612, 2.4, 22.907], [6.722, 7.65, 23.198], [9.28, 0.581, 20.741], [0.175, 7.164, 17.501], [2.476, 7.411, 11.77], [4.572, 5.704, 18.884], [3.215, 10.004, 17.131], [6.492, 2.245, 16.264], [8.682, 4.581, 13.543], [1.788, 1.792, 14.72], [4.48, 9.224, 14.65], [2.577, 2.545, 13.332], [10.013, 2.568, 16.491], [0.209, 3.921, 17.296], [7.438, 6.548, 11.487], [0.084, 2.246, 14.834], [6.721, 9.237, 18.969], [9.51, 8.764, 15.829], [1.858, 8.132, 15.563], [4.27, 2.851, 18.842], [0.219, 7.59, 15.915], [4.933, 1.563, 16.386], [3.443, 8.781, 16.01], [8.151, 2.172, 20.689], [9.951, 5.81, 13.38], [9.26, 7.199, 13.198], [6.491, 2.848, 14.57], [6.912, 4.351, 13.735], [6.264, 3.54, 17.309], [8.459, 2.944, 16.255], [3.788, 0.552, 19.711]]}, "structure_after_r2SCAN": {"cell_angstrom": [10.5, 10.5, 30.0], "elements": "O O O Si O Si O Si O O O Si Si O Si O Si O O Si O O O Si Si O O O Si Si O Si O Si O Si O Si O Si O O Si O Si O O O O Si O O O O O O O O O O Si O Si O Si O O O O O Si O Hf Hf O Hf O O O O O O Hf O Hf Hf O Hf O Hf O O O O O Hf Hf Hf O O Hf O Hf O O O O Hf Hf O O O Hf O O O Hf O O Hf O O O Hf O O O O O O Hf O Hf O O O Hf O O Hf O O Hf O O O O O V O V O O V O O O O O O O V O V V V O O V O O O", "tags": "1110100110100011111010010000001110010101011001001011010100111100100011102221121221221211112211121112121211212121221211222122212121112122121212211111111111111111111111111111", "positions_angstrom": [[2.414, 5.704, 9.871], [4.549, 2.712, 11.249], [4.926, 0.486, 10.02], [3.048, 6.274, 8.512], [5.68, 5.755, 9.877], [3.704, 4.766, 6.047], [3.866, 1.414, 7.557], [5.504, 1.407, 11.298], [0.606, 9.116, 12.174], [5.513, 8.206, 5.432], [6.482, 4.387, 12.141], [8.765, 9.824, 6.365], [5.03, 0.634, 8.374], [2.208, 0.648, 5.608], [2.131, 8.983, 11.589], [7.067, 1.907, 11.488], [5.633, 7.175, 9.048], [8.285, 8.979, 11.614], [8.681, 1.39, 9.737], [8.962, 6.721, 6.556], [5.364, 0.554, 12.664], [8.94, 5.704, 7.835], [10.147, 10.12, 5.52], [2.247, 5.912, 11.456], [7.987, 1.631, 8.351], [7.657, 6.452, 5.585], [0.04, 3.918, 8.993], [5.44, 9.821, 7.482], [5.764, 9.775, 5.875], [8.961, 4.293, 8.632], [3.267, 9.682, 12.477], [6.972, 8.114, 11.412], [0.85, 1.384, 9.374], [3.611, 1.467, 5.957], [2.461, 5.691, 5.444], [4.774, 9.608, 13.047], [8.666, 0.412, 7.554], [8.676, 1.766, 11.282], [1.766, 6.825, 7.69], [0.917, 10.266, 9.184], [6.324, 6.992, 7.629], [7.992, 4.457, 9.933], [3.177, 3.294, 11.869], [6.371, 1.542, 8.424], [6.106, 6.777, 6.024], [9.401, 0.596, 12.123], [8.414, 3.063, 7.702], [5.112, 5.533, 5.621], [2.134, 9.625, 10.085], [1.471, 6.856, 6.081], [6.365, 8.314, 9.912], [10.085, 9.63, 9.871], [4.819, 0.511, 5.28], [3.288, 4.891, 12.172], [8.879, 8.308, 6.961], [2.977, 2.387, 16.204], [3.632, 4.993, 7.667], [3.628, 3.132, 5.634], [0.76, 5.648, 12.087], [9.868, 2.89, 11.287], [9.732, 9.648, 11.464], [5.771, 8.472, 12.44], [1.202, 9.896, 6.027], [1.726, 8.403, 5.547], [6.896, 5.246, 10.836], [1.096, 9.805, 7.631], [4.09, 7.516, 8.71], [7.354, 10.024, 5.548], [6.562, 5.577, 14.622], [1.944, 3.153, 10.831], [0.542, 2.818, 10.115], [10.402, 6.494, 5.814], [4.758, 9.536, 24.344], [10.015, 9.531, 24.356], [5.905, 0.783, 24.778], [3.52, 9.572, 20.603], [2.382, 4.164, 21.026], [0.979, 2.531, 22.96], [10.43, 5.71, 19.826], [6.23, 6.035, 22.959], [5.901, 4.286, 24.774], [2.369, 7.716, 21.125], [4.754, 6.032, 24.344], [8.761, 2.531, 22.774], [8.563, 9.562, 17.3], [2.096, 0.783, 23.242], [7.601, 6.036, 19.068], [0.982, 7.629, 19.581], [10.698, 1.391, 17.606], [8.721, 6.195, 20.714], [0.982, 9.533, 22.961], [8.756, 6.035, 22.773], [2.262, 0.856, 21.147], [9.964, 7.935, 20.816], [7.958, 0.823, 16.662], [2.091, 7.782, 23.238], [6.382, 4.269, 19.36], [3.716, 2.583, 20.64], [7.485, 7.792, 21.153], [3.465, 0.788, 24.717], [0.828, 0.779, 19.472], [0.658, 7.777, 24.772], [3.879, 6.1, 20.509], [5.9, 7.783, 24.775], [4.782, 7.909, 17.056], [7.567, 0.844, 21.191], [8.719, 0.783, 24.735], [3.993, 1.581, 17.758], [4.755, 2.532, 24.346], [2.323, 2.349, 19.033], [3.504, 6.03, 22.755], [2.172, 0.288, 14.752], [2.092, 4.281, 23.239], [3.51, 9.544, 22.757], [4.742, 8.048, 20.086], [6.236, 9.536, 22.965], [6.31, 7.585, 18.521], [7.813, 4.256, 21.08], [3.461, 4.284, 24.713], [10.013, 2.529, 24.356], [0.976, 6.03, 22.956], [2.379, 6.016, 19.183], [8.716, 7.784, 24.73], [7.346, 4.284, 23.256], [0.658, 4.28, 24.774], [4.976, 4.311, 20.953], [3.508, 2.531, 22.756], [0.426, 6.208, 15.011], [3.462, 7.785, 24.707], [9.905, 9.611, 18.863], [8.592, 9.548, 20.592], [10.331, 2.924, 20.112], [10.01, 6.029, 24.355], [7.485, 7.985, 16.96], [8.715, 4.282, 24.73], [8.765, 9.541, 22.774], [1.199, 4.274, 19.303], [0.662, 0.78, 24.777], [1.938, 9.506, 19.321], [7.35, 0.784, 23.259], [7.854, 2.508, 19.377], [6.235, 2.533, 22.966], [7.345, 7.784, 23.256], [9.884, 0.721, 20.826], [0.565, 7.223, 17.592], [2.608, 7.45, 11.706], [5.153, 5.84, 18.926], [3.516, 10.178, 17.137], [7.055, 2.346, 16.352], [8.922, 4.637, 13.598], [2.218, 1.878, 14.748], [4.736, 9.365, 14.661], [2.895, 2.502, 13.24], [10.514, 2.775, 16.582], [0.795, 4.098, 17.351], [7.5, 6.591, 11.492], [0.566, 2.484, 14.927], [7.31, 9.378, 19.023], [10.069, 8.906, 15.877], [2.344, 8.103, 15.699], [4.846, 2.967, 18.918], [0.67, 7.654, 16.0], [5.558, 1.53, 16.561], [3.856, 8.907, 16.112], [8.739, 2.305, 20.742], [10.13, 5.912, 13.448], [9.363, 7.258, 13.248], [6.926, 2.868, 14.647], [7.168, 4.394, 13.788], [6.749, 3.661, 17.355], [8.952, 3.175, 16.386], [4.358, 0.648, 19.72]]}, "run_times": ["melt and quench of 2 cells with the learned potential PET-MAD, 64 runs (172 atoms): 2,081 to 5,936 s each on 4 vCPUs (AMD EPYC, Intel Xeon).", "r²SCAN relaxation, 128 runs (172 atoms): 104 to 733 s each on 16 vCPUs (AMD EPYC, Intel Xeon).", "HSE06 single point, 4 runs (172 atoms): 557 to 805 s each on 16 vCPUs (AMD EPYC)."]}